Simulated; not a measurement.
{"formula": "Zn(NH3)2Cl2", "space_group": "Ima2", "property": "band gap", "method": {"name": "HSE06, without phonons or spin–orbit coupling, but for the values that name the coupling", "program": "dft", "known_error": "In our tests on crystals of molecules or rare-gas atoms, HSE06's gap was 2 to 4.6 eV narrower than our G₀W₀'s and 3.8 narrower than one measured band gap, though 0.3 above one edge of absorption."}, "values": {"band_gap_eV": 5.9, "gap_type": "direct", "valence_top_at": "Γ", "conduction_bottom_at": "Γ", "least_direct_gap_eV": 5.9, "band_gap_with_spin_orbit_eV": 5.9}, "structure": {"cell": {"a": 7.64, "b": 8.354, "c": 7.896}, "sites": [["Zn", "4b", 0.25, 0.1397, 0], ["N", "8c", 0.03, 0.2306, 0.4841], ["H", "8c", -0.0113, 0.1802, 0.5945], ["H", "8c", 0.0499, 0.1388, 0.4008], ["H", "8c", 0.0715, 0.7031, 0.4379], ["Cl", "4b", 0.25, 0.5174, 0.2609], ["Cl", "4b", 0.25, 0.5243, 0.7258]], "relaxed_in": "r²SCAN+rVV10", "starting_structure": "a guess, made by putting other elements into another crystal's structure, and relaxing or resizing it with learned potentials"}, "ground_state": {"method": "r²SCAN+rVV10", "program": "dft", "energy_above_hull_meV_per_atom": 0, "band_gap_eV": 4.89, "magnetic_order": "none"}, "notes_on_the_results": {"notes": ["Spin–orbit coupling doesn't change the gap in r²SCAN on this structure, and so is taken not to change HSE06's."]}, "run_times": {"this_property": ["HSE06 single point with band energies (22 atoms, 3×3×3 k-mesh, bands at 5 k-points): 23 s on 16 vCPUs (Intel Xeon).", "r²SCAN single point (22 atoms, 45 k-points): 13 s on 4 vCPUs (Intel Xeon).", "r²SCAN single point (22 atoms, 192 k-points): 9 s on 16 vCPUs (Intel Xeon).", "r²SCAN single point with band energies (22 atoms, 45 k-points, bands at 51 k-points): 12 s on 16 vCPUs (Intel Xeon).", "r²SCAN single point with band energies (22 atoms, 45 k-points, bands at 4 k-points): 20 s on 4 vCPUs (Intel Xeon).", "r²SCAN+SOC single point with band energies (22 atoms, 45 k-points, with a search for the band edges over many further k-points): 54 s on 16 vCPUs (Intel Xeon).", "Together these used 28 vCPU-minutes.", "Of these, the runs added for a study of the band edges with spin–orbit coupling (methods run: r²SCAN, r²SCAN+SOC) used 22 vCPU-minutes.", "A calculation may also rest on runs that weren't added for it."]}}